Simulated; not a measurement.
{"formula": "Zr2Ni2InBi", "space_group": "I-42d", "property": "phonon spectrum", "method": {"name": "harmonic phonons by finite displacements in r²SCAN", "program": "The DFT code for the forces and phonopy 4.13 for the interpolation, with our own scripts for the force constants and sums", "known_error": "In our tests of r²SCAN on insulators without moments, the highest optical frequency at Γ, without any longitudinal shift, was typically 1.3% from the measured one (91 crystals) and the entropy at 298 K 1.2% (62), with nine in ten within about 6 and 4%, but one soft polar mode was 30% too low."}, "notes": ["The force constants are from frozen waves at 4 distinct wavevectors, on a superlattice that is at least 12 Å across.", "The LO–TO splitting is from Born charges and ε∞ found by perturbation theory with r²SCAN.", "The optical frequencies at Γ are without the shift of the longitudinal modes.", "The sums over the modes are given whether or not the crystal survives to each temperature, and leave out anharmonicity and thermal expansion.", "An instability between the calculated wavevectors could be missed, as could a weak one to a uniform strain.", "The Debye temperature is that of a Debye spectrum with the same mean frequency, and can lie far from the usual one, which rests on the sound waves.", "The dispersion's lines are in the reciprocal axes of the conventional cell, and run from Γ up to the wave that doubles the primitive cell. A point with * is interpolated, which is least sure for the lowest branches, and can make a real mode imaginary. At ζ = 0 the longitudinal modes have their shift for that direction.", "Wavevectors q are in the reciprocal axes of the conventional cell.", "The vibrations are calculated without spin–orbit coupling, which can shift them with such heavy atoms.", "The remaining notes are on the crystal's structure and ground state.", "Without spin–orbit coupling, the gap in r²SCAN of a compound of Pb, Bi or Po can be far wider than the real one, as it is in PbTe and Bi₂Te₃."], "values": {"has_imaginary_modes": false, "highest_frequency_cm-1": 244, "optical_frequencies_at_gamma_cm-1": [81, 83, 83, 89, 89, 97, 97, 116, 123, 163, 163, 169, 169, 173, 174, 180, 180, 183, 195, 195, 203, 207, 207, 211, 211, 213, 213, 213, 218, 218, 218, 219, 221], "highest_longitudinal_frequency_at_gamma_cm-1": 244, "frequencies_at_zone_boundary_cm-1": {"q = (0, 0, 1)": [63, 63, 63, 63, 85, 85, 89, 89, 93, 93, 123, 123, 148, 148, 167, 167, 171, 171, 178, 178, 178, 178, 204, 204, 211, 211, 213, 213, 214, 214, 216, 216, 219, 219, 238, 238], "q = (1/2, 0, 1/2)": [67, 72, 78, 83, 85, 92, 98, 109, 110, 114, 129, 133, 149, 152, 158, 159, 168, 175, 179, 181, 181, 182, 186, 189, 204, 205, 210, 211, 212, 213, 214, 215, 220, 222, 234, 236], "q = (1/2, 1/2, 0)": [79, 79, 101, 101, 103, 103, 110, 110, 129, 129, 135, 135, 150, 150, 154, 154, 157, 157, 172, 172, 186, 186, 194, 194, 206, 206, 209, 209, 211, 211, 211, 211, 217, 217, 230, 230]}, "dispersion_cm-1": {"(ζ, 0, 0)": {"ζ = 0": [0, 0, 0, 81, 83, 83, 89, 89, 97, 97, 116, 123, 163, 164, 169, 169, 173, 174, 180, 180, 183, 195, 195, 203, 207, 208, 211, 211, 213, 213, 213, 218, 218, 219, 221, 244], "ζ = 1/2*": [63, 64, 78, 83, 86, 92, 102, 106, 117, 119, 132, 132, 146, 150, 154, 165, 169, 173, 176, 177, 179, 185, 185, 196, 202, 205, 209, 210, 212, 214, 216, 217, 217, 228, 228, 238], "ζ = 1": [63, 63, 63, 63, 85, 85, 89, 89, 93, 93, 123, 123, 148, 148, 167, 167, 171, 171, 178, 178, 178, 178, 204, 204, 211, 211, 213, 213, 214, 214, 216, 216, 219, 219, 238, 238]}, "(ζ, ζ, 0)": {"ζ = 0": [0, 0, 0, 81, 83, 83, 89, 89, 97, 97, 116, 123, 163, 164, 169, 169, 173, 174, 180, 180, 183, 195, 195, 203, 207, 208, 211, 211, 213, 213, 213, 218, 218, 219, 221, 244], "ζ = 1/4*": [48, 57, 83, 87, 95, 96, 102, 102, 111, 112, 115, 119, 156, 156, 159, 170, 171, 173, 173, 177, 186, 187, 187, 197, 206, 209, 210, 210, 212, 213, 214, 216, 219, 220, 222, 240], "ζ = 1/2": [79, 79, 101, 101, 103, 103, 110, 110, 129, 129, 135, 135, 150, 150, 154, 154, 157, 157, 172, 172, 186, 186, 194, 194, 206, 206, 209, 209, 211, 211, 211, 211, 217, 217, 230, 230]}, "(0, 0, ζ)": {"ζ = 0": [0, 0, 0, 81, 83, 83, 89, 89, 97, 97, 116, 123, 163, 163, 169, 169, 173, 174, 180, 180, 183, 195, 195, 203, 207, 207, 211, 211, 213, 213, 216, 218, 218, 218, 221, 242], "ζ = 1/2*": [34, 34, 67, 79, 79, 88, 88, 94, 94, 94, 104, 114, 165, 165, 167, 171, 172, 172, 177, 180, 180, 180, 202, 203, 205, 205, 211, 211, 213, 213, 217, 217, 219, 221, 231, 241], "ζ = 1": [63, 63, 63, 63, 85, 85, 89, 89, 93, 93, 123, 123, 148, 148, 167, 167, 171, 171, 178, 178, 178, 178, 204, 204, 211, 211, 213, 213, 214, 214, 216, 216, 219, 219, 238, 238]}}, "density_of_states": {"bin_width_cm-1": 20, "percent_of_modes": [0, 0, 1, 4, 13, 10, 4, 6, 17, 10, 25, 9, 0]}, "mean_frequency_cm-1": 162, "mean_frequency_by_element_cm-1": {"Zr": 167, "Ni": 193, "In": 140, "Bi": 110}, "debye_temperature_of_the_mean_frequency_K": 310, "widest_gap_cm-1": 10, "branch_groups": [{"branches": 12, "range_cm-1": [0, 136], "kinetic_energy_percent": {"Bi": 40, "In": 30, "Zr": 20}}, {"branches": 24, "range_cm-1": [146, 244], "kinetic_energy_percent": {"Ni": 45, "Zr": 40, "In": 10}}], "zero_point_energy_meV_per_atom": 30.1, "vibrational_free_energy_meV_per_atom": {"50 K": 30, "100 K": 26, "200 K": 8, "298 K": -22, "600 K": -156, "1000 K": -394}, "vibrational_entropy_J_per_K_mol_atoms": {"50 K": 2.9, "100 K": 10.8, "200 K": 24.3, "298 K": 33.5, "600 K": 50.4, "1000 K": 63.0}, "isochoric_heat_capacity_J_per_K_mol_atoms": {"50 K": 6.7, "100 K": 16.1, "200 K": 22.1, "298 K": 23.6, "600 K": 24.6, "1000 K": 24.8}, "isochoric_specific_heat_at_298_K_J_per_g_K": 0.227, "mean_on_site_force_constant_N_per_m": {"Zr": 161, "Ni": 134, "In": 148, "Bi": 172}, "rms_displacement_along_one_axis_at_298_K_Å": {"Zr": 0.067, "Ni": 0.071, "In": 0.071, "Bi": 0.067}, "rms_displacement_along_one_axis_at_0_K_Å": {"Zr": 0.035, "Ni": 0.04, "In": 0.035, "Bi": 0.029}, "rms_displacement_by_axis_at_298_K_Å": {"Zr": {"c": 0.067, "perpendicular to c": 0.067}, "Ni": {"c": 0.071, "perpendicular to c": 0.071}, "In": {"c": 0.069, "perpendicular to c": 0.071}, "Bi": {"c": 0.068, "perpendicular to c": 0.066}}}, "structure": {"cell": {"a": 6.171, "c": 12.371}, "sites": [["Zr", "8c", 0, 0, 0.2443], ["Ni", "8d", 0.2502, 0.25, 0.125], ["In", "4a", 0, 0, 0], ["Bi", "4b", 0, 0, 0.5]], "relaxed_in": "r²SCAN", "starting_structure": "a calculated one from the Open Quantum Materials Database"}, "ground_state": {"method": "r²SCAN", "program": "dft", "energy_above_hull_meV_per_atom": 0, "magnetic_order": "none"}, "notes_on_the_results": {"notes": ["The zone's boundary is listed only where a wave doubles the cell. The softest mode there has 51% of its kinetic energy on Bi, 23% on Zr, 13% on Ni and 12% on In, and moves the atoms mostly perpendicular to c. Bi moves furthest."]}, "run_times": {"this_property": ["r²SCAN single point (12 atoms, 256 k-points): 37 s on 4 vCPUs (AMD EPYC).", "r²SCAN single point, 45 runs: from 23 s (12 atoms, 256 k-points) to 89 s (24 atoms, 128 k-points) on 16 vCPUs (AMD EPYC), summing to 46 min.", "r²SCAN DFPT permittivity and Born charges with their ground state (12 atoms, 144 k-points, further k-points of its own for the field's response): 41 s on 16 vCPUs (AMD EPYC).", "phonopy, phonon spectrum and thermal properties from given force constants (12 atoms): 3 s on 4 vCPUs (AMD EPYC).", "phonopy, phonon density of states from given force constants (12 atoms): 2 s on 4 vCPUs (AMD EPYC).", "phonopy, phonon dispersion from given force constants (12 atoms): 2 s on 4 vCPUs (AMD EPYC).", "Together these used 12 vCPU-hours."]}}